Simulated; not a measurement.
{"fragment": "CH3CHCH2", "formula": "C3H6", "face": "Mo₅Si₃(110)", "about": "Part of a network of reactions for the thermal atomic layer deposition of Mo5Si3 on itself. The slab was cut from the crystal at rev-vdW-DF2's lattice (a = 9.661, c = 4.905 Å), and is 6.8 Å thick, with its lowest 39% of atoms held and Si outermost. In rev-vdW-DF2 it had the lowest surface energy of 18 endings of 3 low-index faces that aren't polar, each in its smallest cell, at chemical potentials midway between those of the film's equilibria with its two neighbouring solids. In rev-vdW-DF2's tests of this slab with Cl, CO and an adatom, a finer k-mesh than the energies' moved an energy of adsorption by up to 0.01 eV (0.7%), a wider cell (where the site was the same) by 0.010 eV (0.5%), and more held layers by 0.11 eV (5.8%), where the percentages are of those energies' mean size.", "method": "Plane-wave PAW DFT. rev-vdW-DF2 made the structures and vibrations, from starts that learned potentials proposed, and r²SCAN+rVV10, optB88-vdW and RPBE are single points on those structures. optB88-vdW is close kin to rev-vdW-DF2, so their agreement shows little, and RPBE has no dispersion, so it binds large fragments too weakly. A star marks what is adsorbed. Each fragment is alone in its cell on a clean face, where a film that grows is crowded and rough. Energies are electronic, with no zero-point energy unless they say so. The slab is Mo30Si24, with its lowest 21 atoms held, in a cell of 1.01 nm² by 25 Å, with a dipole correction. Its k-mesh is 2×2 shifted for structures and 3×3 for energies, which are extrapolated from a Gaussian smearing of 0.2 eV. Each energy had a search for lower electronic states. rev-vdW-DF2's also tested for a magnet, and the other methods have spin only where it found one. Free molecules and solids were relaxed in rev-vdW-DF2 too, in cells and meshes of their own, and each method has one cutoff for them and the slab. Atoms count as bonded within 1.22 times the sum of their covalent radii plus 0.1 Å, and hollows of different stacking aren't told apart. Wavenumbers are with the slab held still, so by the reduced mass the stretch of a bond to one of its atoms is too low, by up to about half where that atom is much the lighter.", "search": "The learned potential PET-MAD relaxed 112 starts, which were made by docking it at random sites. It then tried 64 changes to the lowest. Another learned potential relaxed 144 more starts. DFT relaxed 5 of the proposed structures.", "known_errors": ["Against 9 binding energies of H, O and small molecules on Ru, Rh and Ir, derived from measurements, the mean absolute error was 0.33 eV (29% of the mean size) in rev-vdW-DF2, 0.49 (43%) in r²SCAN+rVV10, 0.33 (29%) in optB88-vdW and 0.29 (25%) in RPBE. In rev-vdW-DF2, all of them were too strong. RPBE's error is mostly that of NH₃ and two alkanes, which it binds too weakly or not at all. In rev-vdW-DF2, 7 differences between them of over 0.2 eV (0.61 on average) were 25% off, and 100% had the right sign. So rev-vdW-DF2 missed our pass mark (0.2 eV and 25%, with differences under 50% off and 85% right in sign). Trends between faces are barely tested. No measured case had a halogen, a precursor or a large ligand, or was on Mo or a compound.", "A random 75 early fragments were searched again, about three times as hard and from another seed. In rev-vdW-DF2 that found a state over 0.1 eV lower (3% of a mean formation energy) in 6 of them, by at most 0.8 eV. The larger ones among them had had about 50 to 65 starts on PET-MAD, where later ones have 112."], "adsorption_energy_eV": {"reaction": "CH3CHCH2(g) → CH3CHCH2*", "rev-vdW-DF2": -1.4, "r²SCAN+rVV10": -1.55, "optB88-vdW": -1.39, "RPBE": -0.69, "range": "0.86 eV, 68% of their mean size (0.16 eV without RPBE)", "signs": "agree"}, "formation_energy_eV": {"reaction": "3 CH4(g) → CH3CHCH2* + 3 H2(g)", "rev-vdW-DF2": 1.44, "r²SCAN+rVV10": 1.62, "optB88-vdW": 1.41, "RPBE": 2.34, "range": "0.93 eV, 55% of their mean size (0.21 eV without RPBE)", "signs": "agree"}, "desorption": {"about": "Whole, by detailed balance with an ideal gas, assuming that every collision sticks with no barrier, on 15 sites a nm². It may react sooner. The adsorbate's atoms vibrate harmonically on a rigid slab, with imaginary modes and those under 50 cm⁻¹ raised to that, which understates the entropy of what is loosely bound.", "°C": [200, 300, 400], "rev-vdW-DF2_zero_point_change_on_adsorbing_eV": 0.06, "free_energy_of_adsorption_at_10_Pa_eV": {"rev-vdW-DF2": [-0.05, 0.22, 0.49], "r²SCAN+rVV10": [-0.2, 0.07, 0.34], "optB88-vdW": [-0.04, 0.23, 0.5], "RPBE": [0.65, 0.92, 1.19]}, "log10_rate_constant_per_s": {"rev-vdW-DF2": [3.6, 6.0, 7.7], "r²SCAN+rVV10": [1.9, 4.6, 6.5], "optB88-vdW": [3.6, 6.1, 7.7], "RPBE": [11.0, 12.2, 12.9], "range": [9.1, 7.6, 6.4], "range_without_RPBE": [1.7, 1.5, 1.2]}}, "in_rev-vdW-DF2": {"bonded": "C to 1 Si (×2)", "bonds_to_the_slab_Å": {"C1–Si(s)": [1.92], "C4–Si(s)": [1.93]}, "own_bonds_Å": {"C1–H2": 1.1, "C1–H3": 1.1, "C1–C4": 1.55, "C4–H5": 1.1, "C4–C6": 1.53, "C6–H7": 1.1, "C6–H8": 1.1, "C6–H9": 1.1}, "bader_charge_e": -1.15, "bader_charges_e": {"C1": -0.64, "H2": 0.02, "H3": 0.02, "C4": -0.58, "H5": 0.01, "C6": 0.03, "H7": -0.0, "H8": -0.01, "H9": -0.0}, "work_function_eV": {"clean": 4.92, "with_it": 4.44}, "largest_move_of_a_slab_atom_Å": 0.12, "wavenumbers_cm-1": "51 81 170 250 258 381 476 601 678 850 936 984 1038 1063 1125 1164 1264 1355 1380 1435 1438 2917 2935 2938 2980 2986 2998", "poses_and_their_eV_above_it_on_the_structures_mesh": [["C to 1 Si (×2)", 0.0], ["C to 2 Mo; H to 1 Mo; C to 1 Mo", 0.54]], "structure_Å": "C1 0.00 0.00 1.90; H2 0.23 0.91 2.47; H3 -0.92 -0.44 2.31; C4 1.17 -1.02 1.92; H5 2.06 -0.54 2.34; C6 0.85 -2.30 2.69; H7 1.69 -3.01 2.66; H8 -0.03 -2.81 2.26; H9 0.63 -2.07 3.74; Si(s) -0.30 0.44 0.06; Si(s) 1.58 -1.32 0.05"}, "run_times": ["a search for a fragment's poses with the learned potential PET-MAD (63 atoms): 341 s on 16 vCPUs (AMD EPYC).", "relaxations with a learned potential, and not DFT (63 atoms): 21 s on one shared H100.", "rev-vdW-DF2 relaxation of a slab, 6 runs (54 to 63 atoms): 20 to 247 s each on 16 vCPUs (AMD EPYC, Intel Xeon).", "rev-vdW-DF2 single point on a slab, with a search for lower electronic states, 3 runs (54 to 63 atoms): 17 to 524 s each on 16 vCPUs (AMD EPYC, Intel Xeon).", "r²SCAN+rVV10 single point on a slab, with a search for lower electronic states, 2 runs (54 to 63 atoms): 51 to 128 s each on 16 vCPUs (AMD EPYC).", "optB88-vdW single point on a slab, with a search for lower electronic states, 2 runs (54 to 63 atoms): 41 to 43 s each on 16 vCPUs (AMD EPYC, Intel Xeon).", "RPBE single point on a slab, with a search for lower electronic states, 2 runs (54 to 63 atoms): 41 to 76 s each on 16 vCPUs (Intel Xeon).", "rev-vdW-DF2 force constants of an adsorbate by finite differences in the DFT code, 2 runs (63 atoms): 427 to 493 s each on 16 vCPUs (Intel Xeon)."]}